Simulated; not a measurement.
{"formula": "C4H9N9O5", "space_group": "P-1", "property": "band gap under pressure", "method": {"name": "r²SCAN+rVV10, from cells of slightly less and more volume with the shape and atoms relaxed, at 0 K", "program": "dft", "known_error": "In our tests of r²SCAN on nine mostly stiff crystals without moments, the gap's dE/d ln V was on average 1.0 eV from the measured one and its dE/dP 7 meV per GPa, though a soft crystal's error per GPa can be many times that."}, "notes": ["Its molecules, chains or layers are only weakly bound to one another, so the modulus, and any slope per GPa, is rough."], "caution": "The crystal's structure or ground state is in some doubt; see the notes after the results.", "structure": {"cell": {"a": 3.468, "b": 10.978, "c": 13.182, "alpha": 107.79, "beta": 94.51, "gamma": 98.25}, "sites": [["C", "2i", 0.0701, 0.1486, 0.3494], ["C", "2i", 0.1429, 0.2469, 0.4544], ["C", "2i", 0.3396, 0.3459, 0.6288], ["C", "2i", 0.4053, 0.7451, 0.0107], ["H", "2i", 0.1749, 0.4575, 0.1714], ["H", "2i", 0.1711, 0.6035, 0.0672], ["H", "2i", 0.2294, 0.4863, 0.8339], ["H", "2i", 0.2138, 0.524, 0.6076], ["H", "2i", 0.2573, 0.0848, 0.8925], ["H", "2i", 0.2967, 0.1089, 0.03], ["H", "2i", 0.3919, 0.7091, 0.8491], ["H", "2i", 0.3267, 0.1432, 0.5593], ["H", "2i", 0.4311, 0.7426, 0.1652], ["O", "2i", 0.0811, 0.1007, 0.1677], ["O", "2i", 0.1165, 0.0724, 0.7392], ["O", "2i", 0.2862, 0.9854, 0.5812], ["O", "2i", 0.4027, 0.2858, 0.2753], ["O", "2i", 0.471, 0.3708, 0.7241], ["N", "2i", 0.0704, 0.5496, 0.8791], ["N", "2i", 0.0938, 0.3669, 0.4715], ["N", "2i", 0.1203, 0.976, 0.6605], ["N", "2i", 0.1896, 0.1775, 0.2605], ["N", "2i", 0.2154, 0.4271, 0.578], ["N", "2i", 0.2811, 0.6766, 0.9076], ["N", "2i", 0.2895, 0.2291, 0.5476], ["N", "2i", 0.3135, 0.6967, 0.0878], ["N", "2i", 0.3914, 0.1353, 0.9679]], "relaxed_in": "r²SCAN+rVV10", "starting_structure": "a measured one from the Crystallography Open Database"}, "values": {"gap_slope_with_pressure_meV_per_GPa": -153, "gap_slope_with_log_volume_eV": 2.99, "least_direct_gap_slope_with_log_volume_eV": 3.03, "hydrostatic_bulk_modulus_GPa": 19.5}, "ground_state": {"method": "r²SCAN+rVV10", "program": "dft", "energy_above_hull_meV_per_atom": 368, "band_gap_eV": 1.83, "magnetic_order": "none"}, "notes_on_the_results": {"notes": ["With 2% less and more volume (steps of 0.02 in ln V), and the shape and atoms relaxed, the pressure changes by +0.43 and −0.35 GPa, which is a bulk modulus of 19.5 GPa. Each 1% of volume changes a by 0.82%, b by 0.13% and c by 0.09%, and the angles too.", "The r²SCAN+rVV10 gap changes by −61 meV when squeezed and by +59 meV when stretched, so dE/d ln V is 2.99 eV and dE/dP is −153.0 meV per GPa.", "The least direct gap changes by −61 meV when squeezed and by +60 meV when stretched, so its dE/d ln V is 3.03 eV and its dE/dP is −155.5 meV per GPa.", "The remaining notes are on the crystal's structure and ground state.", "In our tests on crystals of molecules, so narrow a gap in r²SCAN+rVV10 was typically 25 to 40% narrower than HSE06's, which may itself be too narrow."]}, "run_times": {"this_property": ["r²SCAN+rVV10 relaxation in a fixed cell, 11 runs (54 atoms, 108 k-points): from 14 s (1 step) to 3.9 min (9 steps) on 16 vCPUs, summing to 17 min.", "r²SCAN+rVV10 single point with band energies, 3 runs (54 atoms, 24 k-points): from 10 s (bands at 69 k-points) to 29 s (bands at 54 k-points) on 16 vCPUs, summing to 58 s.", "Together these used 4.7 vCPU-hours."]}}